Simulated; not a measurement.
{"formula": "Sc4Sb3Se", "space_group": "Cmmm", "property": "phonon-limited electrical resistivity", "method": {"name": "Harmonic phonons and their coupling to the electrons by linear response in r²SCAN, without spin–orbit coupling, and then the Boltzmann equation, whose result our own script scales to the converged plasma energy", "program": "dft", "known_error": "In our tests it gave 0.35 to 1.6 times the measured resistivities of 37 compounds, and typically 0.85 times."}, "notes": ["The mesh of phonons stands for a supercell 12 Å wide. The electrons' smearing of 0.4 eV, with which the phonons were calculated, can hide a weak charge-density wave. For the sums over the Fermi surface, the phonons and their coupling were interpolated onto a much denser mesh.", "The resistivity that is given without an axis is the inverse of the conductivity's mean over directions, the mean free path is a mean too, and the plasma energy a root mean square.", "In our tests on 20 superconductors, λ in r²SCAN was typically 1.5 times the value inferred from experiment."], "caution": "Some of these results are doubtful; see the notes after them.", "values": {"resistivity_300K_microohm_cm": 22, "resistivity_by_axis_300K_microohm_cm": {"a": 23, "b": 21, "c": 23}, "resistivity_rise_300K_percent_per_K": 0.37, "resistivity_77K_microohm_cm": 3.0, "resistivity_of_8nm_wire_along_best_of_three_axes_300K_microohm_cm": 38, "current_weighted_mean_free_path_300K_nm": 12, "drude_lifetime_300K_fs": 18, "electronic_thermal_conductivity_by_wiedemann_franz_300K_W_per_m_K": 33, "plasma_energy_eV": 3.5, "plasma_energy_by_axis_eV": {"a": 3.4, "b": 3.5, "c": 3.5}, "root_mean_square_fermi_speed_1e6_m_per_s": 0.62, "states_of_both_spins_at_fermi_level_per_eV_per_atom": 0.29, "electron_phonon_coupling_lambda": 0.19, "transport_electron_phonon_coupling": 0.24, "phonon_energy_below_which_half_of_the_transport_coupling_lies_meV": 22, "phonon_energy_below_which_half_of_the_resistivity_at_77K_lies_meV": 19}, "structure": {"cell": {"a": 8.191, "b": 11.557, "c": 4.09}, "sites": [["Sc", "4g", 0.2444, 0, 0], ["Sc", "4j", 0, 0.2464, 0.5], ["Sb", "2c", 0.5, 0, 0.5], ["Sb", "4e", 0.25, 0.25, 0], ["Se", "2d", 0, 0, 0.5]], "relaxed_in": "r²SCAN", "starting_structure": "a calculated one from the Alexandria database"}, "ground_state": {"method": "r²SCAN", "program": "dft", "energy_above_hull_meV_per_atom": 15, "magnetic_order": "none"}, "notes_on_the_results": {"notes": ["In μΩ cm, the resistivity is 1207 times the transport coupling, λ_tr, over the square of the plasma energy in eV, times 0.95 for how fully 300 K excites the phonons, and times 0.98 for the rest: the current favours the states that scatter least, and the bands change within kT of the Fermi level. The rise with temperature and the value at 77 K are by Ziman's formula, which at 77 K lay 10 to 80% above the full Boltzmann equation in our tests.", "The wire is a square one along b, the best of three directions at right angles, whose walls scatter every electron diffusely. Wires in other directions may differ: in our two tests on cubic metals, they gave up to 7% more in NiAl, and about twice as much in ReO₃.", "The mean free path isn't scaled to the converged plasma energy, and its convergence with the mesh for the Fermi surface wasn't checked. With an eighth of the points on the mesh for the Fermi surface, the resistivity comes out 2% lower, and changes by up to 3% along single directions, and the wire's differs by 1%. The full mesh's density of states is within 3% of the converged one. The phonons' own mesh wasn't refined. The phonons were calculated directly at none of the wavevectors that would double the primitive cell, so an instability there could be missed."]}, "run_times": {"this_property": ["r²SCAN single point, 2 runs (8 atoms): 6 s (54 k-points) and 38 s (432 k-points) on 4 vCPUs.", "r²SCAN relaxation (8 atoms, 224 k-points, 2 steps): 10 s on 4 vCPUs (AMD EPYC 9R45).", "r²SCAN DFPT electron–phonon coupling with its ground state, Boltzmann resistivity and Eliashberg equations (8 atoms, 243 k-points, 9-point q-mesh, 4,608-point fine k- and q-mesh): 15 min on 60 vCPUs (Intel Xeon).", "Together these used 15 vCPU-hours."]}}